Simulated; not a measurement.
{"formula": "Cu2HgSnTe4", "space_group": "I-42m", "property": "point defect", "of": {"defect": "Li on Hg's site"}, "method": {"name": "HSE06 supercell at one k-point, with the atoms held where r²SCAN+rVV10 left them after a search in PBEsol, and corrected for its size", "program": "VASP 6.6.1, with our DFT code for the band gap and the permittivities, and pydefect 0.10.1 for the correction", "known_error": "Only two deep acceptors' levels were checked, which were 0.06 and 0.13 eV deeper than measured; those tests had no host whose gap r²SCAN closes."}, "notes": ["Charges from +1 to −1 were calculated, in a supercell of 48 atoms whose images lie 11.6 Å apart. There, at one mean-value k-point, away from Γ, VASP relaxed six defect structures with PBEsol, and then, with r²SCAN+rVV10, the best at each charge that the defect held. A relaxation stops, often at its first step in the second functional, once it is predicted to gain under 4 meV more in the first or 8 meV in the second, and that gain is counted. One that runs out of steps may have up to 50 meV left. The size correction (after Kumagai and Oba) uses a static permittivity of 13.0 to 14.7 by axis, from our DFT code's perturbation theory with r²SCAN. That functional gives this crystal next to no gap, so the permittivity is a rough one, from a coarse k-mesh that avoids the points of high symmetry, and with the response to a field in HSE06.", "A shallow level's depth isn't the hybrid's own, since the model takes its mass and permittivity from the study in r²SCAN.", "The remaining notes are on the crystal's structure and ground state.", "r²SCAN+rVV10 puts Cu's and Ag's filled d levels too high, so such a compound's gap is typically 0.6 to 1.1 eV too narrow, and can close."], "caution": "Some of these results are doubtful; see the notes after them.", "structure": {"cell": {"a": 6.22, "c": 12.295}, "sites": [["Cu", "4d", 0, 0.5, 0.25], ["Hg", "2a", 0, 0, 0], ["Sn", "2b", 0, 0, 0.5], ["Te", "8i", 0.2476, 0.2476, 0.3574]], "relaxed_in": "r²SCAN+rVV10", "starting_structure": "a calculated one from the Materials Project"}, "values": {"host_band_gap_eV": 0.39, "stable_charges": [0, -1], "transition_levels": [{"charges": "0/-1", "above_valence_band_eV": 0.03, "below_conduction_band_eV": 0.36, "kind": "shallow acceptor"}]}, "ground_state": {"method": "r²SCAN+rVV10", "program": "our DFT code", "energy_above_hull_meV_per_atom": 2, "magnetic_order": "none"}, "notes_on_the_results": {"notes": ["VASP then ran HSE06 on two of the defect's structures and on the perfect cell, with the atoms held. Those are the states that were stable in r²SCAN or might become so, and the hybrid hasn't tested any other charge. The valence-band top is the perfect cell's highest level, moved by r²SCAN's step from its k-point to the true top, and the gap of 0.4 eV is HSE06's by our DFT code. Spin–orbit coupling is left out, and may narrow that gap by up to a few tenths of an eV.", "As the Fermi level rises through the gap, the defect's charge goes from 0 to −1. (0/−1) is shallow: no deeper state of its hole was found, and a hydrogen-like model with a calculated band mass of 0.36 free-electron masses binds it by roughly 0.025 eV. No positive state was found to be stable in the gap.", "Counting from the valence-band top, the study from r²SCAN+rVV10's energies, in the same gap, has (0/−1) shallow, about 0.025 eV from the valence-band top by a hydrogen-like model.", "At a charge of −1, it has 4 Te at 2.75 Å, where Hg had 4 Te at 2.83 Å.", "In HSE06 some of the charge is in a band at a charge of 0, so that state is left out.", "These further numbers aren't settled. A state at a charge of 0 isn't counted, since some of the charge is in a band. If it is counted, then by HSE06's own states, at 0 and −1, (0/−1) lies 0.06 eV above the valence-band top. The energy of so spread a hole depends on the cell. At its one k-point, the perfect crystal's highest filled level lies 0.14 eV below the valence-band top, and the hole gains up to 0.09 eV by exchange with itself.", "Places off the site weren't searched at a charge of −1, and so small an ion may lie lower at one. With so narrow a gap in r²SCAN the bands are far from parabolic, so the band mass is rough, and so is a shallow level's depth. Only the nearest neighbours are listed, so longer bonds may be left out.", "In r²SCAN+rVV10 the crystal's bands meet or nearly do, so its step to the valence-band top is rough."]}, "run_times": {"this_property": ["Our DFT code, r²SCAN single point, 2 runs (8 atoms): 10 s (36 k-points) and 32 s (392 k-points) on 4 vCPUs (Intel Xeon).", "Our DFT code, r²SCAN single point with band energies, 2 runs (8 atoms, 200 k-points): 13 s (bands at 100 k-points) and 20 s (bands at 301 k-points) on 16 vCPUs (AMD EPYC).", "Our DFT code, r²SCAN single point with band energies, 2 runs (8 atoms): 13 s (75 k-points, bands at 4 k-points) and 23 s (200 k-points, bands at 7 k-points) on 4 vCPUs (Intel Xeon).", "Our DFT code, HSE06 single point with band energies, 2 runs (8 atoms, 75 k-points): 35 s (bands at 1 k-point) and 80 s (bands at 3 k-points) on 16 vCPUs (AMD EPYC).", "Our DFT code, HSE06 single point (8 atoms, 75 k-points): 46 s on 16 vCPUs (AMD EPYC).", "Our DFT code, r²SCAN DFPT permittivity and Born charges with their ground state, stopped by an error (8 atoms, 32 k-points): 17 s on 16 vCPUs (AMD EPYC).", "Our DFT code, HSE06 DFPT permittivity and Born charges with their ground state (8 atoms, 32 k-points): 32 min on 16 vCPUs (AMD EPYC).", "Our DFT code, r²SCAN DFPT Γ-point phonons with their ground state (8 atoms, 32 k-points): 43 min on 4 vCPUs (Intel Xeon).", "pydefect, finite-size charge corrections, 6 runs: 2 to 4 s each on 4 vCPUs (AMD EPYC), summing to 16 s.", "Its runs, timed or not, include those on the perfect crystal, and the semilocal search for the defect's structures."]}}